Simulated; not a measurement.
{"fragment": "MoO2Br2", "formula": "MoO2Br2", "face": "Mo(321)", "about": "Part of a network of reactions for the thermal atomic layer deposition of Mo on itself. The slab was cut from the crystal at rev-vdW-DF2's lattice (a = 3.149 Å), and is 8.2 Å thick, with its lowest 45% of atoms held. It has narrow (110) terraces, between close-packed steps. In rev-vdW-DF2's tests of this slab with Cl, CO and an adatom, a finer k-mesh than the energies' moved an energy of adsorption by up to 0.02 eV (0.9%), a wider cell (where the site was the same) by 0.010 eV (0.5%), and more held layers by 0.007 eV (0.4%), where the percentages are of those energies' mean size.", "method": "Plane-wave PAW DFT. rev-vdW-DF2 made the structures and vibrations, from starts that learned potentials proposed, and r²SCAN+rVV10, optB88-vdW and RPBE are single points on those structures. optB88-vdW is close kin to rev-vdW-DF2, so their agreement shows little, and RPBE has no dispersion, so it binds large fragments too weakly. A star marks what is adsorbed. Each fragment is alone in its cell on a clean face, where a film that grows is crowded and rough. Energies are electronic, with no zero-point energy unless they say so. The slab is Mo66, with its lowest 30 atoms held, in a cell of 1.11 nm² by 25 Å, with a dipole correction. Its k-mesh is 2×2 shifted for structures and 3×3 for energies, which are extrapolated from a Gaussian smearing of 0.2 eV. Each energy had a search for lower electronic states. rev-vdW-DF2's also tested for a magnet, and the other methods have spin only where it found one. Free molecules and solids were relaxed in rev-vdW-DF2 too, in cells and meshes of their own, and each method has one cutoff for them and the slab. Atoms count as bonded within 1.22 times the sum of their covalent radii plus 0.1 Å, and hollows of different stacking aren't told apart. Wavenumbers are with the slab held still, so by the reduced mass the stretch of a bond to one of its atoms is too low, by up to about half where that atom is much the lighter.", "search": "The learned potential PET-MAD relaxed 112 starts, which were made by bringing the free molecule down onto the face, and as that could put its centre on the slab, 72 more that were docked. It then tried 96 changes to the lowest. Another learned potential relaxed 144 more starts. DFT relaxed 5 of the proposed structures.", "known_errors": ["Against 9 binding energies of H, O and small molecules on Ru, Rh and Ir, derived from measurements, the mean absolute error was 0.33 eV (29% of the mean size) in rev-vdW-DF2, 0.49 (43%) in r²SCAN+rVV10, 0.33 (29%) in optB88-vdW and 0.29 (25%) in RPBE. In rev-vdW-DF2, all of them were too strong. RPBE's error is mostly that of NH₃ and two alkanes, which it binds too weakly or not at all. In rev-vdW-DF2, 7 differences between them of over 0.2 eV (0.61 on average) were 25% off, and 100% had the right sign. So rev-vdW-DF2 missed our pass mark (0.2 eV and 25%, with differences under 50% off and 85% right in sign). Trends between faces are barely tested. No measured case had a halogen, a precursor or a large ligand, or was on Mo or a compound.", "In all 26 whole reactions that were checked against tabulated enthalpies (of metal halides, carbonyls and RuO₄), all four methods put the way from the gaseous precursor to the film too far uphill, by a mean 1.6 to 1.9 eV a molecule (47% to 57% of the mean size). Their spread doesn't show this error, and how it's shared among the steps is unknown.", "A random 75 early fragments were searched again, about three times as hard and from another seed. In rev-vdW-DF2 that found a state over 0.1 eV lower (3% of a mean formation energy) in 6 of them, by at most 0.8 eV. The larger ones among them had had about 50 to 65 starts on PET-MAD, where later ones have 112."], "first_starts_that_became_something_else_on_PET-MAD": {"MoO2Br* + Br*": 55, "MoO2* + 2 Br*": 22, "MoOBr2* + O*": 3, "MoOBr* + Br* + O*": 3}, "adsorption_energy_eV": {"reaction": "MoO2Br2(g) → MoO2Br2*", "rev-vdW-DF2": -6.47, "r²SCAN+rVV10": -7.16, "optB88-vdW": -6.38, "RPBE": -4.41, "range": "2.75 eV, 45% of their mean size (0.78 eV without RPBE)", "signs": "agree"}, "formation_energy_eV": {"reaction": "Mo(solid) + 2 HBr(g) + 2 H2O(g) → MoO2Br2* + 3 H2(g)", "rev-vdW-DF2": -7.1, "r²SCAN+rVV10": -7.62, "optB88-vdW": -7.35, "RPBE": -5.29, "range": "2.33 eV, 34% of their mean size (0.52 eV without RPBE)", "signs": "agree"}, "desorption": {"about": "Whole, by detailed balance with an ideal gas, assuming that every collision sticks with no barrier, on 15 sites a nm². It may react sooner. The adsorbate's atoms vibrate harmonically on a rigid slab, with imaginary modes and those under 50 cm⁻¹ raised to that, which understates the entropy of what is loosely bound.", "°C": [200, 300, 400], "rev-vdW-DF2_zero_point_change_on_adsorbing_eV": -0.01, "free_energy_of_adsorption_at_10_Pa_eV": {"rev-vdW-DF2": [-5.04, -4.75, -4.46], "r²SCAN+rVV10": [-5.73, -5.44, -5.15], "optB88-vdW": [-4.95, -4.66, -4.38], "RPBE": [-2.99, -2.7, -2.41]}, "log10_rate_constant_per_s": {"rev-vdW-DF2": [-50.0, -38.1, -29.8], "r²SCAN+rVV10": [-57.3, -44.2, -35.0], "optB88-vdW": [-49.1, -37.4, -29.2], "RPBE": [-28.1, -20.1, -14.5], "range": [29.2, 24.1, 20.5], "range_without_RPBE": [8.2, 6.8, 5.8]}}, "in_rev-vdW-DF2": {"bonded": "Mo to 6 Mo; Br to 3 Mo; Br to 1 Mo; O to 2 Mo (×2)", "bonds_to_the_slab_Å": {"Mo1–Mo(s)": [2.59, 2.73, 2.8, 2.93, 3.29, 3.42], "Br2–Mo(s)": [2.68, 2.76, 3.11], "Br3–Mo(s)": [2.66], "O4–Mo(s)": [2.06, 2.06], "O5–Mo(s)": [1.96, 2.12]}, "own_bonds_Å": {"Mo1–Br2": 2.7, "Mo1–Br3": 2.62, "Mo1–O4": 2.08, "Mo1–O5": 2.07}, "bader_charge_e": -2.17, "bader_charges_e": {"Mo1": 0.96, "Br2": -0.49, "Br3": -0.51, "O4": -1.07, "O5": -1.05}, "work_function_eV": {"clean": 4.45, "with_it": 4.59}, "d_band_centre_of_the_bonded_atoms_when_clean_eV": -0.19, "largest_move_of_a_slab_atom_Å": 0.21, "wavenumbers_cm-1": "48 70 87 94 119 136 146 174 210 241 283 390 438 477 529", "poses_and_their_eV_above_it_on_the_structures_mesh": [["Mo to 6 Mo; Br to 3 Mo; Br to 1 Mo; O to 2 Mo (×2)", 0.0], ["Mo to 4 Mo; Br to 3 Mo; Br to 1 Mo; O to 2 Mo (×2)", 0.11], ["Mo to 4 Mo; Br to 2 Mo; Br to 3 Mo; O to 3 Mo; O to 2 Mo", 0.13], ["Mo to 4 Mo; Br to 3 Mo; Br to 2 Mo; O to 2 Mo; O to 3 Mo", 0.14]], "structure_Å": "Mo1 0.00 0.00 0.99; Br2 2.62 0.20 1.62; Br3 -0.59 2.36 1.97; O4 0.39 -2.03 1.21; O5 -1.91 -0.60 1.54; Mo(s) -1.21 0.64 -1.45; Mo(s) 0.81 -1.21 -1.55; Mo(s) -0.21 3.03 -0.58; Mo(s) 1.76 1.21 -0.71; Mo(s) -3.18 -0.08 0.15; Mo(s) -1.33 -2.02 0.07; Mo(s) 3.81 -0.68 -0.71; Mo(s) 4.79 1.72 -0.01; Mo(s) 0.83 -3.70 0.09"}, "doubts": ["Some of these results are doubtful; see the notes after them."], "notes_on_the_results": {"doubts": ["In DFT 1 of its 5 starts didn't stay whole, and the lowest of those became MoO2Br* + Br*, so this minimum may be a high and short-lived one, whose energy is no guide to how strongly the face binds it."]}, "run_times": ["a search for a fragment's poses with the learned potential PET-MAD (71 atoms): 907 s on 16 vCPUs (Intel Xeon).", "relaxations with a learned potential, and not DFT (71 atoms): 32 s on one shared H100.", "rev-vdW-DF2 relaxation of a slab, 6 runs (66 to 71 atoms): 29 to 277 s each on 16 vCPUs (AMD EPYC, Intel Xeon).", "rev-vdW-DF2 single point on a slab, with a search for lower electronic states, 3 runs (66 to 71 atoms): 16 to 565 s each on 16 vCPUs (AMD EPYC, Intel Xeon).", "r²SCAN+rVV10 single point on a slab, with a search for lower electronic states, 2 runs (66 to 71 atoms): 117 to 634 s each on 16 vCPUs (AMD EPYC, Intel Xeon).", "optB88-vdW single point on a slab, with a search for lower electronic states, 2 runs (66 to 71 atoms): 36 to 81 s each on 16 vCPUs (AMD EPYC).", "RPBE single point on a slab, with a search for lower electronic states, 2 runs (66 to 71 atoms): 34 to 63 s each on 16 vCPUs (AMD EPYC).", "rev-vdW-DF2 force constants of an adsorbate by finite differences in the DFT code (71 atoms): 1,444 s on 16 vCPUs (Intel Xeon)."]}